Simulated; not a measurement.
{"formula": "CsAgScCl5", "space_group": "C2/c", "property": "orbital make-up of the electronic states", "method": {"name": "r²SCAN+rVV10, with Löwdin's projections of the states", "program": "our DFT code", "known_error": "In our tests on 61 crystals, our DFT code and VASP agreed within 0.05 eV on a centre and 1 point on a share nine times in ten, but another choice of orbitals often changes a share by 10 to 60% of itself, and typically moves a centre by 0.1 eV, or by 0.3 for an early metal's d and 0.7 for a metal's p."}, "notes": ["Our DFT code projects the states on free atoms' orbitals, made orthogonal by Löwdin's method, and our own script averages over energy, so counts and shares are approximate.", "A shell's centre is the mean energy of the middle 80% of its filled states, over all its element's atoms, and its marks are the means around their 10% and 90% points. Its count includes its share of the bonds, so a formally empty shell has one too.", "Energies are from the valence-band top, and states are counted down to −12 eV, or −17 for Cs 5p, Sc 3d and Cl 3p. A shell may have gaps between its marks, so its centre is a mean and needn't be a level. Weight in a distant band can pull a mark far out, and the centre too.", "The shares of the highest filled and the lowest empty state are means over any states that are degenerate with them. Those within 0.3 eV can differ, since a flatter band nearby can outweigh that state.", "The rest of the states lies in shells that aren't named, such as most elements' outer s, or in no orbital, as between the atoms. Most metals' empty p shells aren't projected on, so their neighbours' counts and shares take in part of that weight.", "The empty d shell of Cs isn't projected on, so the other atoms' shares take in part of that weight.", "The d shell of Sc is wide enough to take in part of the neighbours' states, so its weight in the filled states can be too high.", "These states are calculated without spin–orbit coupling, which would split Cs 5p.", "The remaining notes are on the crystal's structure and ground state.", "r²SCAN+rVV10 puts Cu's and Ag's filled d levels too high, so such a compound's gap is typically 1 to 2 eV too narrow, and can close."], "values": {"filled_shells": {"Cs 5p": {"electrons_per_atom": 6.0, "centre_eV": -6.5, "lower_mark_eV": -6.6, "upper_mark_eV": -5.9}, "Ag 4d": {"electrons_per_atom": 9.9, "centre_eV": -1.58, "lower_mark_eV": -3.3, "upper_mark_eV": -0.4}, "Sc 3d": {"electrons_per_atom": 1.5, "centre_eV": null, "lower_mark_eV": null, "upper_mark_eV": -1.2}, "Cl 3p": {"electrons_per_atom": 5.6, "centre_eV": -2.27, "lower_mark_eV": -3.7, "upper_mark_eV": -0.8}}, "shares_within_0.3_eV_of_the_valence_band_top_percent": {"Cl 3p": 50, "Ag 4d": 47, "Sc 3d": 2, "the rest": 2}, "shares_within_0.3_eV_of_the_conduction_band_bottom_percent": {"Sc 3d": 87, "Cl 3p": 6, "the rest": 7}, "shares_of_the_highest_filled_state_percent": {"Cl 3p": 55, "Ag 4d": 43, "the rest": 2}, "shares_of_the_lowest_empty_state_percent": {"Sc 3d": 83, "Cl 3p": 3, "the rest": 14}}, "structure": {"cell": {"a": 8.25, "b": 12.062, "c": 9.549, "beta": 105.05}, "sites": [["Cs", "4e", 0, 0.3453, 0.25], ["Ag", "4e", 0, 0.6707, 0.25], ["Sc", "4a", 0, 0, 0], ["Cl", "4e", 0, 0.0612, 0.25], ["Cl", "8f", 0.0921, 0.1892, 0.5801], ["Cl", "8f", 0.2019, 0.4372, 0.9584]], "relaxed_in": "r²SCAN+rVV10", "starting_structure": "a calculated one from the Alexandria database"}, "ground_state": {"method": "r²SCAN+rVV10", "program": "our DFT code", "energy_above_hull_meV_per_atom": 58, "magnetic_order": "none"}, "notes_on_the_results": {"notes": ["Part of Sc 3d lies far down, among the s bands, which pull its lower mark down to −11.5 eV, and can pull its centre too, which comes out at −3.40 eV, so neither is given as a value.", "The highest energy at which Cs 5p holds most of the states is −6.39 eV, and the next band begins 1.90 eV above that."]}, "run_times": {"this_property": ["Our DFT code, r²SCAN+rVV10 single point with density of states (16 atoms, 48 k-points, 486-point k-mesh for the density of states): 79 s on 16 vCPUs (Intel Xeon)."]}}